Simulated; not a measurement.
{"material": "amorphous SiO₂/largely crystalline HfO₂ with an oxide layer of 50% Gd and 50% Ti", "family": "dipole layers between amorphous silica and largely crystalline hafnia", "design": {"dopant": "Gd", "codopant": "Ti", "share": 50}, "added_cations_1e14_per_cm2": {"Gd": 3.63, "Ti": 3.63}, "method": "Learned potentials made this structure. NEP89 quenched the two films, and PET-MAD relaxed them, and then, with every mass set to 25 u, melted the middle of the stack at 5000 K, held it at 3200 K for 4.5 ps, cooled it to 1400 K in 9 ps and then to 100 K, and relaxed it. r²SCAN in VASP at 420 eV (PAW, Γ point, dipole correction) then relaxed it for up to 12 steps, towards 0.12 eV/Å. Atoms tagged 0 stayed where the potentials put them, and those tagged 2 moved as one body. A threshold shift is the vacuum step of a blank, which is the same stack with a layer of HfO₂, less this stack's. The learned potential is poor for open 4f shells, so it melted Y in place of Gd, and only the DFT relaxation tells the two apart. There Gd is trivalent, with its 4f electrons held in the core, so their levels are left out of the gap. Our DFT code has no PAW file of Eu, Gd or Yb with 4f in the core, so VASP calculated these cells. The undoped ones are our DFT code's.", "check_against_measurements": "This method missed its check: for six elements, differences between mean shifts were 0.32 V off, where 0.25 was allowed and predicting no change gives 0.44. That supports a large change's direction, and not its size. The other quantities are unchecked. Measured with Gd alone, in other stacks: about −0.35 V from a cap of unknown dose, though +0.11 V without the gate's silicon overlayer (Caraveo-Frescas et al., Applied Physics Letters, 2012). Measured with Ti alone, in other stacks: about +0.25 V for 1 nm of its oxide (Maeng et al., Applied Physics Letters 96, 082905, 2010).", "limits": "There is no silicon channel, gate metal or fixed charge, and the layer was put at the interface by hand. The potentials have no explicit long-range electrostatics. PET-MAD's energies favour large dipoles more than r²SCAN's do, so it probably exaggerates differences between layers. The slab's free faces can set its gap. The melt's height is fixed by an assumed volume for each oxide, which the added thickness mostly repeats.", "note": "This is one small glass. Its step scatters from glass to glass by 0.6 to 1.2 V, depending on the layer, so only the mean of many is a prediction. A state's shares are of its weight inside VASP's PAW spheres, and another division would give other shares.", "zero_of_the_shifts": "The blank only adds HfO₂ to HfO₂, which should shift nothing, yet its vacuum step lies 0.26 ± 0.05 V from that of the stack with no layer, for an unknown cause. So the zero of these shifts is unsure by about that much, and those from the blank were mostly more negative than the measured ones.", "threshold_shift_of_all_cells_V": {"mean": -0.309, "standard_error": 0.072, "cells": 126, "mean_from_the_stack_with_no_layer": -0.04}, "r2SCAN": {"vacuum_step_hafnia_less_silica_eV": -1.849, "slab_gap_eV": 3.022, "highest_filled_state_shares": {"Si": 0.01, "O": 0.97, "Hf": 0.0, "Gd": 0.02, "Ti": 0.0}, "lowest_empty_state_shares": {"Si": 0.0, "O": 0.08, "Hf": 0.02, "Gd": 0.01, "Ti": 0.89}, "threshold_shift_V": 0.066, "largest_force_left_eV_per_angstrom": 0.139, "dopants": {"Gd": {"effective_coordination_number": 5.75, "oxygen_bond_angstrom": 2.313, "share_of_its_oxygens_on_Si": 0.46, "share_of_its_oxygens_on_Hf": 0.46}, "Ti": {"effective_coordination_number": 4.05, "oxygen_bond_angstrom": 1.865, "share_of_its_oxygens_on_Si": 0.19, "share_of_its_oxygens_on_Hf": 0.62}}, "Si_O_Si_bridges": 43, "oxygens_on_one_Si": 10, "O_O_bonds": 0}, "structure_from_the_learned_potentials": {"cell_angstrom": [10.5, 10.5, 29.0], "elements": "Si Si Si O O Si O Si O O O O O Si O Si O Si O O O Si O O Si O O O O O Si Si Si O Si Si O Si O O O O Si O Si O O O O O Si Si O O O Si Si O O O Si O O Si O O O O O O O O O O Hf O Hf Hf Hf O O Hf O O O O O O Hf Hf O Hf Hf O O Hf Hf O O Hf Hf Hf O O O Hf O Hf O Hf Hf O O O O O Hf O O Hf O O O O O O O O O O Hf O O O O O Hf O O Hf O O O Hf Gd O O O Ti O Ti O Gd O O O Ti O Gd Gd O Ti O O O O", "tags": "0111111110000101010111011111001000110011111001111100000000010000100101112111222211211221122121221212212121112212111211221111212112112221212222211111111111111111111111", "positions_angstrom": [[6.223, 4.49, 6.506], [6.419, 4.345, 9.586], [8.483, 2.415, 10.406], [4.723, 2.902, 12.338], [7.891, 6.479, 16.681], [1.334, 5.811, 10.804], [0.949, 4.957, 9.459], [8.662, 10.256, 14.978], [1.48, 8.476, 16.929], [4.187, 0.811, 5.855], [7.568, 8.087, 5.957], [6.368, 3.982, 8.033], [7.666, 4.291, 5.758], [4.364, 10.258, 14.196], [9.73, 7.758, 7.438], [4.194, 1.483, 11.871], [4.166, 2.169, 8.049], [9.542, 0.197, 12.216], [9.373, 4.705, 7.692], [6.924, 10.408, 10.763], [2.623, 1.373, 12.259], [1.916, 10.478, 12.686], [4.89, 8.663, 6.31], [0.401, 0.365, 13.102], [4.396, 5.888, 11.069], [7.294, 5.692, 9.66], [10.006, 9.69, 11.034], [7.756, 7.885, 10.898], [3.679, 10.112, 8.148], [10.27, 10.38, 7.165], [7.451, 0.101, 9.266], [9.988, 9.17, 8.179], [6.169, 7.696, 6.766], [6.127, 0.39, 8.33], [6.792, 7.205, 9.852], [4.529, 4.064, 13.474], [9.416, 6.224, 5.408], [9.2, 7.764, 5.903], [9.657, 3.422, 10.032], [3.179, 3.826, 14.339], [2.78, 9.902, 13.948], [2.9, 6.232, 10.64], [0.814, 8.83, 10.475], [8.571, 9.499, 8.856], [10.389, 3.931, 8.704], [5.349, 7.209, 10.784], [8.34, 1.455, 9.137], [7.085, 3.226, 10.559], [0.57, 7.265, 10.753], [8.383, 10.125, 13.292], [9.216, 4.729, 6.062], [3.746, 9.859, 6.528], [6.428, 7.874, 8.389], [5.076, 3.48, 5.9], [2.205, 9.547, 5.988], [0.645, 10.102, 5.832], [0.906, 2.618, 6.163], [0.977, 9.071, 8.799], [0.717, 1.18, 5.36], [4.935, 4.682, 10.133], [3.995, 2.358, 6.429], [5.842, 6.102, 6.467], [2.51, 2.918, 6.037], [4.596, 0.791, 8.811], [4.378, 1.081, 10.35], [0.59, 2.769, 7.783], [10.373, 3.712, 5.486], [1.999, 9.444, 11.418], [10.183, 8.895, 5.137], [5.363, 9.001, 14.271], [4.944, 0.292, 12.718], [5.895, 3.982, 14.386], [9.788, 4.637, 22.041], [6.31, 5.549, 18.633], [8.226, 4.953, 18.185], [4.372, 5.936, 20.17], [1.039, 0.502, 22.334], [6.288, 8.41, 23.431], [2.784, 3.164, 23.433], [6.288, 9.884, 22.042], [4.535, 0.874, 20.259], [9.721, 2.161, 19.722], [6.287, 1.912, 21.848], [0.939, 0.752, 20.078], [9.843, 9.263, 15.255], [4.536, 1.867, 23.806], [1.037, 1.872, 23.806], [8.791, 1.384, 15.321], [6.211, 2.017, 19.754], [9.787, 3.166, 23.433], [2.789, 9.887, 22.047], [9.811, 7.504, 19.736], [6.284, 3.163, 23.433], [10.078, 6.102, 18.119], [1.037, 7.12, 23.807], [9.79, 8.415, 23.435], [6.094, 8.086, 16.027], [2.788, 1.914, 21.848], [4.182, 8.525, 16.452], [4.537, 0.5, 22.333], [4.535, 5.749, 22.326], [7.931, 9.952, 18.518], [6.29, 7.161, 21.844], [6.565, 8.495, 17.994], [8.033, 1.868, 23.804], [0.949, 10.179, 18.182], [4.639, 3.286, 19.573], [2.864, 2.019, 19.687], [8.038, 7.118, 23.8], [1.036, 5.754, 22.33], [6.258, 7.344, 19.713], [1.033, 4.314, 23.86], [7.932, 3.273, 19.49], [10.17, 5.775, 14.61], [2.8, 6.232, 18.054], [4.536, 4.309, 23.854], [1.075, 4.736, 18.696], [10.032, 3.493, 17.93], [9.793, 1.917, 21.849], [2.788, 8.413, 23.433], [1.209, 8.601, 19.594], [2.584, 3.592, 18.029], [9.6, 8.821, 18.092], [8.04, 0.751, 20.205], [8.036, 4.31, 23.855], [8.302, 6.043, 20.073], [9.79, 9.887, 22.046], [7.349, 9.85, 15.862], [7.994, 8.573, 20.051], [6.286, 4.634, 22.041], [2.924, 7.467, 19.841], [9.629, 0.884, 18.114], [4.539, 7.116, 23.8], [2.786, 7.164, 21.846], [9.798, 7.166, 21.847], [4.571, 8.455, 19.756], [8.036, 5.749, 22.328], [1.072, 6.064, 20.224], [2.784, 4.637, 22.044], [8.037, 0.499, 22.333], [4.539, 9.557, 23.858], [8.036, 9.559, 23.859], [1.04, 9.563, 23.863], [4.492, 4.78, 18.163], [2.898, 2.363, 16.096], [0.989, 3.291, 20.047], [2.141, 6.381, 15.106], [4.842, 3.26, 16.882], [6.664, 5.382, 15.476], [8.974, 1.624, 11.739], [2.821, 7.395, 16.455], [0.955, 1.06, 16.374], [9.951, 7.356, 16.141], [5.173, 6.05, 16.37], [6.614, 1.054, 18.024], [4.524, 0.973, 15.248], [10.188, 2.27, 16.312], [7.602, 3.913, 16.506], [6.576, 8.958, 12.26], [6.433, 2.061, 16.042], [1.164, 5.129, 12.282], [1.178, 5.042, 14.18], [6.813, 6.861, 14.465], [0.761, 3.439, 15.396], [2.677, 0.801, 18.142], [4.486, 5.469, 12.636]]}, "structure_after_r2SCAN": {"cell_angstrom": [10.5, 10.5, 29.0], "elements": "Si Si Si O O Si O Si O O O O O Si O Si O Si O O O Si O O Si O O O O O Si Si Si O Si Si O Si O O O O Si O Si O O O O O Si Si O O O Si Si O O O Si O O Si O O O O O O O O O O Hf O Hf Hf Hf O O Hf O O O O O O Hf Hf O Hf Hf O O Hf Hf O O Hf Hf Hf O O O Hf O Hf O Hf Hf O O O O O Hf O O Hf O O O O O O O O O O Hf O O O O O Hf O O Hf O O O Hf Gd O O O Ti O Ti O Gd O O O Ti O Gd Gd O Ti O O O O", "tags": "0111111110000101010111011111001000110011111001111100000000010000100101112111222211211221122121221212212121112212111211221111212112112221212222211111111111111111111111", "positions_angstrom": [[6.223, 4.49, 6.506], [6.423, 4.341, 9.579], [8.479, 2.426, 10.393], [4.749, 2.91, 12.284], [8.035, 6.461, 16.528], [1.364, 5.82, 10.751], [0.968, 4.959, 9.423], [8.776, 10.202, 14.869], [1.598, 8.541, 16.812], [4.187, 0.811, 5.855], [7.568, 8.087, 5.957], [6.368, 3.982, 8.033], [7.666, 4.291, 5.758], [4.396, 10.23, 14.143], [9.73, 7.758, 7.438], [4.219, 1.482, 11.855], [4.166, 2.169, 8.049], [9.573, 0.215, 12.157], [9.373, 4.705, 7.692], [6.943, 10.394, 10.76], [2.655, 1.376, 12.28], [1.939, 10.476, 12.667], [4.89, 8.663, 6.31], [0.426, 0.389, 13.052], [4.422, 5.92, 11.029], [7.318, 5.673, 9.646], [10.036, 9.702, 10.993], [7.842, 7.852, 10.848], [3.679, 10.112, 8.148], [10.27, 10.38, 7.165], [7.453, 0.102, 9.258], [9.988, 9.17, 8.179], [6.169, 7.696, 6.766], [6.127, 0.39, 8.33], [6.846, 7.194, 9.82], [4.608, 4.089, 13.407], [9.416, 6.224, 5.408], [9.2, 7.764, 5.903], [9.65, 3.443, 10.033], [3.287, 3.886, 14.309], [2.804, 9.875, 13.925], [2.925, 6.268, 10.613], [0.84, 8.83, 10.461], [8.571, 9.499, 8.856], [10.389, 3.931, 8.704], [5.404, 7.216, 10.756], [8.343, 1.46, 9.13], [7.074, 3.22, 10.556], [0.593, 7.267, 10.754], [8.434, 10.104, 13.219], [9.216, 4.729, 6.062], [3.746, 9.859, 6.528], [6.428, 7.874, 8.389], [5.076, 3.48, 5.9], [2.205, 9.547, 5.988], [0.645, 10.102, 5.832], [0.906, 2.618, 6.163], [0.977, 9.071, 8.799], [0.717, 1.18, 5.36], [4.938, 4.699, 10.106], [3.995, 2.358, 6.429], [5.842, 6.102, 6.467], [2.51, 2.918, 6.037], [4.596, 0.791, 8.811], [4.362, 1.071, 10.341], [0.59, 2.769, 7.783], [10.373, 3.712, 5.486], [2.028, 9.439, 11.407], [10.183, 8.895, 5.137], [5.362, 8.956, 14.25], [4.967, 0.273, 12.681], [6.026, 3.976, 14.239], [9.916, 4.636, 21.832], [6.443, 5.538, 18.463], [8.351, 4.955, 18.012], [4.494, 5.934, 19.967], [1.167, 0.501, 22.125], [6.416, 8.41, 23.222], [2.912, 3.163, 23.225], [6.416, 9.883, 21.833], [4.668, 0.89, 20.064], [9.834, 2.17, 19.549], [6.416, 1.911, 21.64], [1.01, 0.735, 19.904], [9.992, 9.238, 15.096], [4.664, 1.866, 23.598], [1.166, 1.871, 23.598], [8.898, 1.33, 15.194], [6.352, 2.013, 19.562], [9.916, 3.165, 23.225], [2.917, 9.886, 21.839], [9.941, 7.512, 19.547], [6.413, 3.162, 23.224], [10.206, 6.104, 17.959], [1.166, 7.119, 23.598], [9.919, 8.414, 23.226], [6.206, 8.024, 15.913], [2.916, 1.914, 21.639], [4.303, 8.393, 16.439], [4.666, 0.499, 22.124], [4.664, 5.748, 22.118], [8.041, 9.93, 18.341], [6.419, 7.16, 21.636], [6.693, 8.46, 17.841], [8.162, 1.867, 23.596], [1.043, 10.206, 18.059], [4.796, 3.291, 19.384], [3.034, 2.057, 19.511], [8.167, 7.116, 23.591], [1.165, 5.753, 22.122], [6.38, 7.332, 19.537], [1.162, 4.313, 23.651], [8.048, 3.268, 19.311], [10.006, 5.586, 14.4], [2.916, 6.233, 17.869], [4.664, 4.308, 23.646], [1.194, 4.726, 18.532], [10.147, 3.502, 17.798], [9.922, 1.916, 21.641], [2.917, 8.412, 23.224], [1.34, 8.587, 19.427], [2.737, 3.625, 17.901], [9.737, 8.854, 17.944], [8.164, 0.744, 20.017], [8.164, 4.309, 23.647], [8.428, 6.043, 19.886], [9.918, 9.886, 21.838], [7.482, 9.779, 15.762], [8.118, 8.562, 19.871], [6.415, 4.633, 21.832], [3.059, 7.465, 19.65], [9.724, 0.914, 17.935], [4.667, 7.114, 23.591], [2.915, 7.163, 21.638], [9.926, 7.165, 21.639], [4.708, 8.441, 19.61], [8.165, 5.748, 22.12], [1.209, 6.054, 20.038], [2.913, 4.636, 21.836], [8.166, 0.498, 22.125], [4.668, 9.556, 23.649], [8.164, 9.558, 23.65], [1.168, 9.562, 23.655], [4.643, 4.783, 17.965], [2.978, 2.35, 15.976], [1.116, 3.279, 19.868], [1.849, 6.369, 15.114], [4.983, 3.239, 16.753], [6.908, 5.38, 15.243], [8.983, 1.642, 11.724], [2.845, 7.402, 16.319], [1.045, 1.018, 16.248], [10.134, 7.273, 15.905], [5.397, 5.981, 16.158], [6.756, 1.043, 17.853], [4.595, 0.942, 15.18], [10.248, 2.214, 16.217], [7.766, 3.903, 16.335], [6.643, 8.878, 12.254], [6.552, 2.041, 15.848], [1.209, 5.085, 12.203], [1.09, 4.956, 14.075], [7.006, 6.94, 14.286], [0.825, 3.391, 15.279], [2.772, 0.836, 18.005], [4.546, 5.507, 12.596]]}, "run_times": ["melt and quench of 2 cells with the learned potential PET-MAD, 64 runs (166 atoms): 3,699 to 5,642 s each on 4 vCPUs (AMD EPYC).", "r²SCAN relaxation in VASP, 128 runs (166 atoms): 1,316 to 18,866 s each on 16 vCPUs (AMD EPYC, Intel Xeon).", "HSE06 single point in VASP, 4 runs (166 atoms): 1,279 to 2,992 s each on 16 vCPUs (AMD EPYC, Intel Xeon)."]}